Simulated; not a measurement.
{"formula": "Pd4CuBi", "space_group": "C2/m", "property": "optical response and colour of a metal", "method": {"name": "r²SCAN", "program": "dft", "known_error": "In our tests on 21 metals, its reflectance near 633 nm missed the measured one by 4 percentage points in the median, but by 19 to 28 in copper, TiN and AuAl₂, and in an earlier test by 38 in VN."}, "notes": ["The spectrum is that of independent particles, without local fields or spin–orbit coupling. The free electrons' damping isn't calculated, but taken as 0.1 eV. The transitions between bands are smeared by 0.1 eV, and their lifetimes, which would smooth peaks and dips, are left out.", "A reflectance is a flat surface's at normal incidence, and the colour is that of its mirror reflection in daylight. They and ε are means over polarisations. The film is free-standing and has that mean ε, and the sunlight is AM1.5G. The sphere is far smaller than the wavelength, and a value for a range is a mean over photon energy.", "The lowest plasmon is taken as the first energy at which ε₁ rises through zero with an ε₂ under 2, or under 5 if that zero is sharp."], "structure": {"cell": {"a": 4.789, "b": 8.796, "c": 4.733, "beta": 105.69}, "sites": [["Pd", "4g", 0, 0.3327, 0], ["Pd", "4h", 0, 0.1602, 0.5], ["Cu", "2a", 0, 0, 0], ["Bi", "2d", 0, 0.5, 0.5]], "relaxed_in": "r²SCAN", "starting_structure": "a calculated one from the Alexandria database"}, "values": {"unscreened_plasma_energy_of_free_electrons_eV": 5.25, "least_unscreened_plasma_energy_over_polarisations_eV": 4.3, "polarisation_of_plasmon_and_onset": "in the direction in which the crystal conducts best", "lowest_plasmon_eV": null, "interband_onset_eV": null, "reflectance_percent": {"450 nm": 56, "550 nm": 58, "633 nm": 61, "650 nm": 62}, "permittivity_at_633_nm": {"ε1": -7.1, "ε2": 18}, "interband_ε2": {"0.5 eV": 53, "0.75 eV": 50, "1 eV": 40, "1.25 eV": 32, "1.5 eV": 26, "2 eV": 17, "3 eV": 9.9, "5 eV": 6.0}, "plasmonic_quality_−ε1/ε2_at_633_nm": 0.41, "colour_CIELAB": {"L*": 81, "a*": 1, "b*": 2, "C*": 3}, "sunlight_absorbed_by_an_opaque_piece_percent": 35, "daylight_through_a_10_nm_film_percent": 26, "width_of_hyperbolic_range_eV": 0.0, "absorption_of_a_small_sphere_in_water_um2_per_um3": {"400 to 700 nm": 19, "700 to 1350 nm": 4.6}, "mean_interband_ε2_from_800_to_2500_nm": 40}, "ground_state": {"method": "r²SCAN", "program": "dft", "energy_above_hull_meV_per_atom": 56, "magnetic_order": "none"}, "notes_on_the_results": {"notes": ["The free electrons' plasma energy is 5.25 eV (5.9 at 33° from c, 5.4 along b and 4.3 at 48° from a). The plasmon is given for light polarised in the direction in which the crystal conducts best. That polarisation's ε₁ first rises through zero at 8.79 eV, but with an ε₂ of 2.8 that is too damped to count as a plasmon. With such a loss a zero counts only if its width is under a fifth of its energy, and this one's width is 7.56 eV. That polarisation has no plasmon up to 24 eV.", "For light polarised in the direction in which the crystal conducts best, the ε₂ of the transitions between bands is already over 1 at 0.3 eV, the lowest energy that is looked at, so no onset is given.", "At 633 nm, depending on the polarisation, the reflectance runs from 58 to 66%, a contrast of 9 points by the unrounded values.", "The absorption of a small sphere of it in water has no strong, clear peak between 0.5 and 5 eV, but rises to 69 μm² per μm³ by 5 eV. The sphere's plasmon needs ε₁ near −3.5 and a small ε₂.", "From 4.70 eV to 5.10 eV, ε₁ is negative for one polarisation and positive for another, and that is the widest of several such stretches. But to count as hyperbolic it has to be larger in size than ε₂ in both, and no such range is 0.05 eV wide. Within that stretch it comes nearest at 4.96 eV, where ε is −0.87 + 5.7i at 35° from c and 0.45 + 6.7i at 51° from a."]}, "run_times": {"this_property": ["r²SCAN single point with independent-particle optics (6 atoms, 600 k-points, 105 bands, k·p interpolation between the k-points): 2.8 min on 4 vCPUs (AMD EPYC)."]}}